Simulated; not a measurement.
{"formula": "AgGaO2", "space_group": "R-3m", "property": "point defect", "of": {"defect": "Mg on Ga's site"}, "method": {"name": "HSE06 supercell at one k-point, with the atoms relaxed from where r²SCAN left them after a search in PBEsol, and corrected for its size, with r²SCAN's changes of energy in a larger supercell of 140 atoms", "program": "VASP 6.6.1, with our DFT code for the band gap and the permittivities, and pydefect 0.10.1 for the correction", "known_error": "Only two deep acceptors' levels were checked, which were 0.06 and 0.13 eV deeper than measured; those tests had no larger supercell and no relaxation in the hybrid."}, "notes": ["Charges from +1 to −1 were calculated, in a supercell of 72 atoms whose images lie 9.7 Å apart. There, at one mean-value k-point, away from Γ, VASP relaxed eleven defect structures with PBEsol, and then, with r²SCAN, the best at each charge that the defect held. A relaxation stops, often at its first step in the second functional, once it is predicted to gain under 4 meV more in the first or 8 meV in the second, and that gain is counted. One that runs out of steps may have up to 50 meV left. The size correction (after Kumagai and Oba) uses a static permittivity of 8.3 to 11.8 by axis.", "Only the nearest neighbours are listed, so longer bonds may be left out.", "A shallow level's depth isn't the hybrid's own, since the model takes its mass and permittivity from the study in r²SCAN.", "The remaining notes are on the crystal's structure and ground state.", "r²SCAN puts Cu's and Ag's filled d levels too high, so such a compound's gap is typically 0.8 to 1.5 eV too narrow, and can close."], "caution": "Some of these results are doubtful; see the notes after them.", "values": {"host_band_gap_eV": 2.02, "stable_charges": [0, -1], "transition_levels": [{"charges": "0/-1", "above_valence_band_eV": 0.09, "below_conduction_band_eV": 1.93, "kind": "shallow acceptor"}]}, "structure": {"cell": {"a": 2.984, "c": 18.626}, "sites": [["Ag", "3a", 0, 0, 0], ["Ga", "3b", 0, 0, 0.5], ["O", "6c", 0, 0, 0.1128]], "relaxed_in": "r²SCAN", "starting_structure": "a calculated one from the Open Quantum Materials Database"}, "ground_state": {"method": "r²SCAN", "program": "our DFT code", "energy_above_hull_meV_per_atom": 0, "magnetic_order": "none"}, "notes_on_the_results": {"notes": ["VASP then relaxed the perfect cell and three of the defect's structures in HSE06, on the same lattice. The perfect cell's atoms hardly moved. The valence-band top is the perfect cell's highest level, moved by r²SCAN's step from its k-point to the true top, and the gap of 2.0 eV is HSE06's by our DFT code.", "With r²SCAN, VASP also relaxed the states that are stable or nearly so in a larger supercell, of 140 atoms whose images lie 12.9 Å apart, and corrected them likewise. That changed their energies by +0.02 eV at −1. HSE06 wasn't run in that cell, and its energies at those charges are given the same changes.", "As the Fermi level rises through the gap, the defect's charge goes from 0 to −1. (0/−1) is shallow: no deeper state of its hole was found, and a hydrogen-like model with a calculated band mass of 0.72 free-electron masses binds it by roughly 0.089 eV. No positive state was found to be stable in the gap.", "Counting from the valence-band top, the study from r²SCAN's energies, in the same gap, has (0/−1) shallow, about 0.089 eV from the valence-band top by a hydrogen-like model.", "At a charge of −1, it has 6 O at 2.07 Å, where Ga had 6 O at 1.99 Å.", "In HSE06 some of the charge is in a band at a charge of 0, so that state is left out.", "The defect's own relaxation in HSE06 gained 0.08 eV at +1 and 0.01 eV at −1.", "These further numbers aren't settled. A state at a charge of 0 isn't counted, since some of the charge is in a band. If it is counted, then by HSE06's own states, at +1, 0 and −1, (0/−1) lies 0.26 eV above the valence-band top. The energy of so spread a hole depends on the cell. At its one k-point, the perfect crystal's highest filled level lies 0.13 eV below the valence-band top, and the hole gains up to 0.15 eV by exchange with itself."]}, "run_times": {"this_property": ["Our DFT code, r²SCAN single point (4 atoms, 256 k-points): 5 s on 4 vCPUs (AMD EPYC).", "Our DFT code, HSE06 single point with band energies (4 atoms, 432 k-points, bands at 1 k-point): 19 s on 16 vCPUs (AMD EPYC).", "Our DFT code, r²SCAN single point with band energies (4 atoms, 400 k-points, bands at 4 k-points): 6 s on 4 vCPUs (AMD EPYC).", "Our DFT code, r²SCAN DFPT Γ-point phonons, permittivity and Born charges with their ground state (4 atoms, 432 k-points, further k-points of its own for the field's response): 28 s on 4 vCPUs (AMD EPYC).", "pydefect, finite-size charge corrections, 13 runs: 2 to 3 s each on 4 vCPUs (Intel Xeon), summing to 27 s.", "Its runs, timed or not, include those on the perfect crystal, and the semilocal search for the defect's structures."]}}